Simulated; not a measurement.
{"material": "amorphous Hf₀.₅Y₀.₅O₁.₅N₀.₁₇ on 4H-SiC", "family": "amorphous insulators on GaN and silicon carbide", "design": {"channel": "4H-SiC", "host": "Y", "guest": "Hf", "share": 0.5, "nitrogen": 0.1}, "what": "band alignment of amorphous Hf₀.₅Y₀.₅O₁.₅N₀.₁₇ on 4H-SiC(0001)", "method": "The line-up is the mean of 10 stacks in r²SCAN, and the insulator's edges are the median of 6 vibrating cells in dielectric-dependent PBE0. All were quenched with the learned potential PET-MAD. The channel's edges are HSE06's, with spin–orbit coupling. The code is our DFT code, but for the channel's lattice and spin–orbit shift and the permittivity, which are VASP's. The interfaces are abrupt, with no interlayer. A stack has a gap if r²SCAN gives it over 0.3 eV at its one k-point. The others are averaged in, and the barriers are unsound if they are the majority. The optical permittivity is from r²SCAN in VASP.", "check_against_measurements": {"summary": "Barriers for holes were compared with 18 photoemission values from three groups, mostly of simple oxides on GaN. A change of insulator within one group's values was 0.63 eV off, against 1.03 eV for predicting no change, but among the metal oxides alone it was hardly better than predicting no change. Barriers for electrons failed the same check (1.6 eV off, no better than no change), and oxynitrides, the interface's own dipole and the other properties are unchecked.", "properties": {"barrier for holes": {"bar": "missed, with an error in a change of 0.63 eV, where 0.5 was allowed and predicting no change gives 1.03", "least_change_taken_as_resolved": "0.65 eV"}}, "failed": {"barrier for electrons": "an error in a change of 1.63 eV, against a bar of 0.50 and 1.60 for predicting no change"}}, "known_limit": "Against 12 measured cases on GaN and SiC, ten of this method's conduction edges were within about 0.8 eV, as often high as low. MgO's was about 3 eV too low, and that of an oxide of Al and Ti 1.5 eV too high. So a change in the barrier for electrons between insulators was no better than predicting none.", "caveats": ["By our own rule, a cell is partly crystallised if its cations' strongest Bragg peak is over half a perfect crystal's. Glassy ones have 0.15 to 0.4 of it, and some lie between.", "The hybrid's gaps of these glasses can miss those of real films by about 2 eV either way. Silica's is 9.9 eV against a measured 8.9 (Afanas'ev and Stesmans, 2000), and MgO's barriers on GaN are 2.3 eV for holes and 0.1 for electrons, against a measured 1.2 and 2.8 (Supardan and colleagues, 2019)."], "against_photoemission": "This very pair wasn't compared. In the check's Al₂Hf₂O₇ on 4H-SiC, the insulator's conduction edge over the channel's valence edge is 0.24 eV below one group's measured value, and the barrier for holes is 1.01 eV above one group's measured value. In the check's HfO₂ on 4H-SiC, the insulator's conduction edge over the channel's valence edge is 0.23 eV above one group's measured value, and the barrier for holes is 0.57 eV above one group's measured value. Nitrogen moves the valence edge, and this design may miss by another amount.", "percent_of_stacks_with_a_gap": 100.0, "channel_gap_ev": 3.137, "values": {"electron_barrier_ev": 0.481, "hole_barrier_ev": 1.367, "insulator_gap_ev": 4.985, "density_g_cm3": 7.048, "optical_permittivity": 4.183}, "standard_errors_of_sampling": {"electron_barrier_ev": 0.122, "hole_barrier_ev": 0.157, "insulator_gap_ev": 0.096, "density_g_cm3": 0.057, "optical_permittivity": 0.031}, "partly_crystallised_but_counted_with_the_rest": {"stacks": "3 of 10", "cells_of_the_glass": "1 of 6"}, "definitions": "The barrier for holes is the channel's valence edge less the insulator's, and that for electrons is the insulator's conduction edge less the channel's. By our own rule, the glass's valence edge passes over one filled level for every 20 anions, which in oxides usually puts it 0.2 to 0.7 eV under the highest, and with nitrogen can put it further. Its conduction edge passes over up to as many empty levels that are spread over fewer than ten atoms.", "run_times": ["r²SCAN and HSE06 on the channel's crystal in our DFT code (8 atoms): 8 s on 16 vCPUs (Intel Xeon).", "melt, quench and vibrations of the glass with PET-MAD, 6 runs (96 atoms): 2,187 to 2,296 s each on 4 vCPUs (AMD EPYC).", "r²SCAN relaxation of the glass in our DFT code, 6 runs (96 atoms): 299 to 790 s each on 16 vCPUs (AMD EPYC).", "levels of the glass in our DFT code, once with HSE06 and twice with dielectric-dependent PBE0, 6 runs (96 atoms): 404 to 632 s each on 16 vCPUs (AMD EPYC, Intel Xeon).", "melt and quench of the insulator on the channel with PET-MAD, 10 runs (270 atoms): 1,047 to 4,029 s each on 16 vCPUs (AMD EPYC).", "r²SCAN relaxation of the stack in our DFT code, 10 runs (366 atoms): 228 to 447 s each on 16 vCPUs (AMD EPYC, Intel Xeon)."]}